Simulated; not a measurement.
{"formula": "Cs2AgBiBr6", "space_group": "Fm-3m", "property": "the elastic constants, and the bulk, shear and Young's moduli", "method": {"name": "small strains, starting from the crystal as relaxed in revTPSS", "program": "VASP 6.6.1", "run_in": "revTPSS", "as_run": ["VASP strained the relaxed crystal, in revTPSS."], "in_general": "The cell is strained slightly along each independent direction, its atoms are relaxed, and the elastic constants are read from the stresses, in the ground state's own method and magnetic order. The moduli are Hill's means for a dense polycrystal at 0 K. They say how a perfect crystal gives at first, and nothing of when it yields or breaks. Our DFT code, VASP or ABINIT gives the forces and stresses, and our own scripts fit the constants to them. Outside our DFT code they also relax the atoms, and they correct VASP's stress for its cutoff."}, "notes": ["VASP strained the relaxed crystal, in revTPSS."], "structure": {"cell": {"a": 11.352}, "sites": [["Cs", "8c", 0.25, 0.25, 0.25], ["Ag", "4a", 0, 0, 0], ["Bi", "4b", 0.5, 0.5, 0.5], ["Br", "24e", 0.2477, 0, 0]], "relaxed_in": "revTPSS", "starting_structure": "a calculated one from the Materials Project"}, "values": {"bulk_modulus_in_GPa": 22, "shear_modulus_in_GPa": 8, "Young's_modulus_in_GPa": 23}, "notes_on_the_results": {"notes": ["Elastic constants in GPa (atoms relaxed under strains of about 1%): C₁₁ = 37.6, C₁₂ = 14.8, C₄₄ = 7.0.", "A polycrystal, by Hill's mean: bulk modulus 22.4 GPa, shear modulus 8.5 GPa, Young's modulus 22.6 GPa, Poisson's ratio 0.33."]}, "run_times": {"this_calculation": ["The learned potential PET-OMat, finite-difference Hessian to precondition DFT's relaxation, 3 runs (10 atoms): 8 to 9 s each on 4 vCPUs (AMD EPYC), summing to 26 s.", "VASP, revTPSS relaxation in a fixed cell for the elastic constants, 2 runs (10 atoms, 4×4×4 k-mesh): 2.9 min (2 steps) and 3.3 min (3 steps) on 16 vCPUs (Intel Xeon).", "VASP, revTPSS relaxation in a fixed cell for the elastic constants (10 atoms, 4×4×4 k-mesh, 1 step): 3.8 min on 4 vCPUs (Intel Xeon).", "Together these used 1.9 vCPU-hours."]}}